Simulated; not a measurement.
{"formula": "PdZrF6", "space_group": "Fm-3m", "property": "orbital make-up of the electronic states", "method": {"name": "r²SCAN, with Löwdin's projections of the states", "program": "our DFT code", "known_error": "In our tests on 61 crystals, our DFT code and VASP agreed within 0.05 eV on a centre and 1 point on a share nine times in ten, but another choice of orbitals often changes a share by 10 to 60% of itself, and typically moves a centre by 0.1 eV, or by 0.3 for an early metal's d and 0.7 for a metal's p."}, "notes": ["Our DFT code projects the states on free atoms' orbitals, made orthogonal by Löwdin's method, and our own script averages over energy, so counts and shares are approximate.", "A shell's centre is the mean energy of the middle 80% of its filled states, over all its element's atoms, and its marks are the means around their 10% and 90% points. Its count includes its share of the bonds, so a formally empty shell has one too.", "What a shell has below the lowest energy that is counted, as in the 2s bands of N, O and F, is left out, so its count can be short.", "Energies are from the valence-band top, and states are counted down to −12 eV. A shell may have gaps between its marks, so its centre is a mean and needn't be a level. Weight in a distant band can pull a mark far out, and the centre too.", "The shares of the highest filled and the lowest empty state are means over any states that are degenerate with them. Those within 0.3 eV can differ, since a flatter band nearby can outweigh that state.", "The rest of the states lies in shells that aren't named, such as most elements' outer s, or in no orbital, as between the atoms. Most metals' empty p shells aren't projected on, so their neighbours' counts and shares take in part of that weight.", "The remaining notes are on the crystal's structure and ground state.", "r²SCAN can choose the wrong magnetic order, or give one to a crystal that really has none."], "caution": "The crystal's structure or ground state is in some doubt; see the notes after the results.", "values": {"filled_shells": {"Pd 4d": {"electrons_per_atom": 8.2, "centre_eV": -1.13, "lower_mark_eV": -4.6, "upper_mark_eV": -0.1}, "Zr 4d": {"electrons_per_atom": 1.5, "centre_eV": -4.3, "lower_mark_eV": -5.7, "upper_mark_eV": -2.5}, "F 2p": {"electrons_per_atom": 5.6, "centre_eV": -3.35, "lower_mark_eV": -5.0, "upper_mark_eV": -2.0}}, "shares_within_0.3_eV_of_the_valence_band_top_percent": {"Pd 4d": 73, "F 2p": 23, "Zr 4d": 1, "the rest": 3}, "shares_within_0.3_eV_of_the_conduction_band_bottom_percent": {"Pd 4d": 78, "F 2p": 15, "Zr 4d": 2, "the rest": 5}, "shares_of_the_highest_filled_state_percent": {"Pd 4d": 60, "F 2p": 34, "the rest": 5}, "shares_of_the_lowest_empty_state_percent": {"Pd 4d": 78, "F 2p": 14, "Zr 4d": 3, "the rest": 5}}, "structure": {"cell": {"a": 8.348}, "sites": [["Pd", "4a", 0, 0, 0], ["Zr", "4b", 0.5, 0.5, 0.5], ["F", "24e", 0.2591, 0, 0]], "relaxed_in": "r²SCAN", "starting_structure": "a calculated one from the Alexandria database"}, "ground_state": {"method": "r²SCAN", "program": "our DFT code", "energy_above_hull_meV_per_atom": 46, "magnetic_order": "antiferromagnetic"}, "notes_on_the_results": {"notes": ["The remaining notes are on the crystal's structure and ground state.", "Another structure of this formula, one from the Materials Project in space group R-3, lies 6 meV per atom below the crystal.", "Without a U, the gap in r²SCAN of a compound with moments on an open d shell can be several times too narrow."]}, "run_times": {"this_property": ["Our DFT code, r²SCAN single point with density of states (16 atoms, 5×5×5 k-mesh, 11×11×11 k-mesh for the density of states, spin-polarised): 39 s on 16 vCPUs (AMD EPYC)."]}}